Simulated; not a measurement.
{"formula": "K3Ce2HgS6", "space_group": "C2/m", "property": "plasma frequency and Fermi velocity", "method": {"name": "r²SCAN+rVV10", "program": "The DFT code and BoltzTraP2 26.3.1", "known_error": "In our tests on 28 metals, its plasma frequencies missed the measured ones by 13% in the median and were mostly too high, most of all in the magnets Fe and FeSn, at 1.7 and 2.6 times the measured."}, "notes": ["BoltzTraP2 interpolated the bands from 484 irreducible k-points. The sums over the Fermi surface are at 300 K, without spin–orbit coupling, averaged over magnetic domains. The plasma frequency is Drude's, unscreened. All electrons are taken to have one mean free path λ, which isn't calculated. Correlations that make electrons heavier are left out.", "These are the figures of the magnetic order that is given, and can change much with that order.", "Where Ce's 4f states lie at the Fermi level, their correlation can make the real velocity and plasma frequency far lower.", "The remaining notes are on the crystal's structure and ground state.", "r²SCAN leaves the 4f electron of trivalent Ce at the Fermi level, which can make an insulator a metal. A partly filled 4f shell has several states in r²SCAN, and a calculation can end in one that is up to 0.1 eV per atom above the lowest.", "r²SCAN+rVV10 can give a metal moments that are too large, or that the real one lacks, and can choose the wrong order."], "caution": "Some of these results are doubtful; see the notes after them.", "structure": {"cell": {"a": 6.973, "b": 12.666, "c": 7.568, "beta": 106.57}, "sites": [["K", "2a", 0, 0, 0], ["K", "4g", 0, 0.3426, 0], ["Ce", "4h", 0, 0.1704, 0.5], ["Hg", "2d", 0, 0.5, 0.5], ["S", "4i", 0.2505, 0, 0.689], ["S", "8j", 0.2505, 0.1801, 0.2812]], "relaxed_in": "r²SCAN+rVV10", "starting_structure": "a calculated one from the Alexandria database"}, "values": {"plasma_frequency_eV": 0.12, "rms_fermi_velocity_1e5_m_per_s": 0.1, "resistivity_times_mean_free_path_1e-16_ohm_m2": 380, "lowest_plasma_frequency_eV": 0.02, "highest_plasma_frequency_eV": 0.18, "resistivity_times_mean_free_path_along_best_axis_1e-16_ohm_m2": 170, "resistivity_times_mean_free_path_along_worst_axis_1e-16_ohm_m2": null}, "ground_state": {"method": "r²SCAN+rVV10", "program": "dft", "energy_above_hull_meV_per_atom": 40, "magnetic_order": "antiferromagnetic", "kind_of_order_is_decided_in_this_method": false}, "notes_on_the_results": {"notes": ["The plasma frequency is 0.18 eV along b, 0.10 along a and 0.02 normal to the ab plane, with a root mean square of 0.12. On their own k-mesh, these sums have 1.40 states per eV and atom at the Fermi level.", "The resistivity times λ is 170 × 10⁻¹⁶ Ω m² along b, 548 at 2° from a and 5500 at 2° from the normal to the ab plane, with a harmonic mean of 380. A product of over 999 isn't given as a value, since it is only rough, and the k-mesh's noise can make it far too low.", "A plasma frequency under 0.2 eV may be mostly the k-mesh's noise.", "The remaining notes are on the crystal's structure and ground state.", "The magnetic order is undecided, since the states that were compared may fill their orbitals differently.", "The ground state's Fermi level lies less than 0.1 eV above a gap of about 1.0 eV, with 2 electrons between them for every 24 atoms, and less than 0.1 eV below a gap of about 0.6 eV, with 2 holes between them for every 24 atoms."]}, "run_times": {"this_property": ["r²SCAN+rVV10 single point with band energies, 5 runs (24 atoms, 144 k-points, spin-polarised): from 45 s (bands at 61 k-points) to 1.7 min (bands at 320 k-points) on 16 vCPUs (AMD EPYC), summing to 6.8 min.", "BoltzTraP2, band interpolation and Boltzmann transport, 3 runs (24 atoms, 4 bands): from 2 s (61 irreducible k-points) to 3 s (484 irreducible k-points) on 4 vCPUs (AMD EPYC), summing to 7 s.", "Together these used 1.8 vCPU-hours."]}}